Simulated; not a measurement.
{"formula": "Sr2Cu4Al5", "space_group": "Fmmm", "property": "electric field gradients and quadrupole couplings", "method": {"name": "r²SCAN", "program": "dft", "known_error": "In our tests on 74 crystals, 83 quadrupole couplings of various elements lay typically 10% from the measured ones, and within 25% four times in five, though small ones can be far off."}, "notes": ["The gradients are for atoms at rest. Vzz is the tensor's principal value of largest size. A coupling is the size of eQVzz/h, for the isotope's tabulated quadrupole moment Q (Stone, IAEA, INDC(NDS)-0833, 2021). A site's number counts its element's sites in the structure's order."], "caution": "Some of these results are doubtful; see the notes after them.", "structure": {"cell": {"a": 5.419, "b": 9.903, "c": 15.587}, "sites": [["Sr", "8i", 0, 0, 0.3632], ["Cu", "16m", 0, 0.1636, 0.128], ["Al", "4a", 0, 0, 0], ["Al", "8e", 0.25, 0.25, 0], ["Al", "8f", 0.25, 0.25, 0.25]], "relaxed_in": "r²SCAN", "starting_structure": "a calculated one from the Alexandria database"}, "values": {"sites": {"Sr": {"Vzz_1e21_V_per_m2": 4.25, "asymmetry": 0.02, "isotope": "87Sr", "quadrupole_coupling_size_MHz": 31.4, "highest_NQR_line_MHz": 5.23}, "Cu": {"Vzz_1e21_V_per_m2": -1.92, "asymmetry": 0.63, "Vzz_axis": "at 33° to its shortest bond (to Al)", "isotope": "63Cu", "quadrupole_coupling_size_MHz": 10.2, "highest_NQR_line_MHz": 5.44}, "Al1": {"Vzz_1e21_V_per_m2": -2.49, "asymmetry": 0.22, "isotope": "27Al", "quadrupole_coupling_size_MHz": 8.84, "highest_NQR_line_MHz": 2.63}, "Al2": {"Vzz_1e21_V_per_m2": -1.08, "asymmetry": 0.9, "isotope": "27Al", "quadrupole_coupling_size_MHz": 3.82, "highest_NQR_line_MHz": 1.03}, "Al3": {"Vzz_1e21_V_per_m2": 1.52, "asymmetry": 0.85, "isotope": "27Al", "quadrupole_coupling_size_MHz": 5.4, "highest_NQR_line_MHz": 1.47}}}, "ground_state": {"method": "r²SCAN", "program": "dft", "energy_above_hull_meV_per_atom": 91, "magnetic_order": "none"}, "notes_on_the_results": {"notes": ["At Cu, a coarser mesh of k-points changes the gradient by 6%.", "By Löwdin's projections, Cu's d orbitals hold 9.72 electrons, and dxy + dx²−y² − (dxz + dyz)/2 − dz² is +0.05, with z along the axis of Vzz. These counts move charge from anions to cations, so they compare only between sites with like neighbours, and to about 0.03 electron. A positive imbalance makes Vzz more positive, but uneven p orbitals, which aren't counted, often outweigh it.", "At Sr, Al1, Al2 and Al3, a coarser mesh of k-points may change the gradient by up to a quarter, or by 0.04 × 10²¹ V/m² where it is small.", "Where the asymmetry is near 1, Vzz's sign and axis say little."]}, "run_times": {"this_property": ["r²SCAN single point with electric field gradients, 2 runs (11 atoms): 5 s (500 k-points) and 29 s (1,029 k-points) on 16 vCPUs.", "r²SCAN single point (11 atoms, 480 k-points): 16 s on 16 vCPUs (Intel Xeon).", "Together these used 13 vCPU-minutes."]}}